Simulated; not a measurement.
{"material": "amorphous SiO₂/largely crystalline HfO₂ with an oxide layer of 75% Li and 25% Na", "family": "dipole layers between amorphous silica and largely crystalline hafnia", "design": {"dopant": "Li", "codopant": "Na", "share": 25}, "added_cations_1e14_per_cm2": {"Li": 5.44, "Na": 1.81}, "method": "Learned potentials made this structure. NEP89 quenched the two films, and PET-MAD relaxed them, and then, with every mass set to 25 u, melted the middle of the stack at 5000 K, held it at 3200 K for 4.5 ps, cooled it to 1400 K in 9 ps and then to 100 K, and relaxed it. r²SCAN at 500 eV (PAW, Γ point, dipole correction) then relaxed it for up to 12 steps, towards 0.12 eV/Å. Atoms tagged 0 stayed where the potentials put them, and those tagged 2 moved as one body. The undoped stacks' and crystalline oxides' values were calculated beforehand in the DFT code, with the same PAW files. A threshold shift is the vacuum step of a blank, which is the same stack with a layer of HfO₂, less this stack's.", "check_against_measurements": "This method missed its check: for six elements, differences between mean shifts were 0.32 V off, where 0.25 was allowed and predicting no change gives 0.44. That supports a large change's direction, and not its size. The other quantities are unchecked. No measured shift was compared for Li. No measured shift was compared for Na.", "limits": "There is no silicon channel, gate metal or fixed charge, and the layer was put at the interface by hand. The potentials have no explicit long-range electrostatics. PET-MAD's energies favour large dipoles more than r²SCAN's do, so it probably exaggerates differences between layers. The slab's free faces can set its gap. The melt's height is fixed by an assumed volume for each oxide, which the added thickness mostly repeats.", "note": "This is one small glass. Its step scatters from glass to glass by 0.6 to 1.2 V, depending on the layer, so only the mean of many is a prediction. A state's shares are as the DFT code divides it among the atoms, and another division would give other shares.", "zero_of_the_shifts": "The blank only adds HfO₂ to HfO₂, which should shift nothing, yet its vacuum step lies 0.26 ± 0.05 V from that of the stack with no layer, for an unknown cause. So the zero of these shifts is unsure by about that much, and those from the blank were mostly more negative than the measured ones.", "threshold_shift_of_all_cells_V": {"mean": -1.028, "standard_error": 0.078, "cells": 127, "mean_from_the_stack_with_no_layer": -0.762}, "r2SCAN": {"vacuum_step_hafnia_less_silica_eV": -1.183, "slab_gap_eV": 4.052, "highest_filled_state_shares": {"Si": 0.04, "O": 0.94, "Hf": 0.0, "Li": 0.02, "Na": 0.0}, "lowest_empty_state_shares": {"Si": 0.0, "O": 0.4, "Hf": 0.6, "Li": 0.0, "Na": 0.0}, "threshold_shift_V": -1.219, "largest_force_left_eV_per_angstrom": 0.101, "dopants": {"Li": {"effective_coordination_number": 2.47, "oxygen_bond_angstrom": 1.9, "share_of_its_oxygens_on_Si": 0.77, "share_of_its_oxygens_on_Hf": 0.38}, "Na": {"effective_coordination_number": 3.65, "oxygen_bond_angstrom": 2.398, "share_of_its_oxygens_on_Si": 0.38, "share_of_its_oxygens_on_Hf": 0.62}}, "Si_O_Si_bridges": 42, "oxygens_on_one_Si": 12, "O_O_bonds": 0}, "structure_from_the_learned_potentials": {"cell_angstrom": [10.5, 10.5, 28.0], "elements": "Si O O O O O Si Si Si O O Si O O O O Si O Si O O Si Si O O O Si O O Si O O Si Si O Si O Si O O Si Si Si O O O O O Si O O O O O O O O O Si O O O Si O Si O Si O O O Si O Hf Hf Hf O O O O O O O O O O O O Hf Hf Hf O O Hf Hf Hf O Hf Hf O Hf Hf O O O O O Hf O O O Hf Hf O Hf O O O Hf O Hf O O O O O O O O Hf O O O O O O Hf Hf Hf O Hf O O O O O Li Li Li O O Na Li Li O Li Na", "tags": "111000101110100101011000000101000111100011001001010100101011011010010101222211222112211111121122212121211122111121112212211112222212212122211122111111111111", "positions_angstrom": [[9.382, 5.677, 11.682], [8.998, 5.563, 10.114], [0.742, 2.704, 14.11], [1.648, 9.165, 5.874], [3.771, 7.743, 5.496], [7.476, 1.032, 6.137], [0.702, 3.536, 15.435], [8.667, 5.42, 8.55], [6.639, 5.793, 13.094], [2.222, 0.693, 12.079], [4.972, 2.455, 11.486], [5.131, 8.196, 6.283], [0.084, 9.641, 12.743], [7.151, 5.95, 8.43], [3.136, 3.356, 7.44], [6.436, 7.07, 12.037], [9.757, 3.975, 6.528], [8.164, 5.248, 12.693], [4.71, 3.02, 7.412], [0.158, 4.616, 11.818], [1.747, 4.317, 9.634], [0.182, 9.459, 6.49], [2.316, 7.725, 6.193], [6.136, 0.165, 8.16], [9.752, 8.157, 6.153], [8.655, 4.036, 7.717], [6.038, 0.501, 6.6], [1.618, 8.928, 10.754], [9.465, 2.635, 5.723], [1.695, 4.813, 11.185], [4.958, 1.707, 6.474], [1.26, 6.576, 5.773], [10.224, 6.617, 6.338], [2.632, 7.792, 11.328], [3.274, 10.24, 15.314], [6.094, 2.685, 10.253], [6.478, 6.184, 14.654], [5.891, 5.716, 7.442], [1.317, 1.88, 8.741], [0.708, 3.971, 7.245], [6.9, 10.304, 9.601], [4.347, 3.544, 12.556], [0.189, 0.71, 8.9], [9.818, 6.382, 7.909], [8.058, 9.13, 12.528], [0.458, 9.828, 8.066], [9.933, 0.17, 5.774], [6.888, 4.012, 10.438], [9.016, 1.282, 6.491], [10.01, 4.604, 15.675], [6.062, 6.858, 6.268], [0.046, 0.442, 10.482], [9.345, 1.273, 8.111], [4.539, 5.926, 8.333], [3.779, 7.604, 10.179], [2.402, 7.455, 7.803], [9.751, 7.249, 11.867], [9.585, 5.311, 5.6], [1.073, 10.23, 11.592], [2.92, 4.121, 11.944], [4.741, 8.423, 7.854], [6.998, 1.322, 10.251], [9.485, 8.448, 13.008], [5.104, 2.772, 8.956], [6.514, 8.746, 12.202], [5.697, 9.625, 5.777], [1.774, 3.389, 8.31], [1.839, 6.398, 11.275], [5.662, 4.224, 6.842], [5.429, 4.764, 12.737], [3.788, 7.325, 8.61], [8.183, 9.428, 9.392], [4.448, 4.471, 22.064], [7.948, 9.724, 22.082], [6.198, 1.807, 20.967], [7.948, 0.692, 20.69], [2.765, 7.373, 18.674], [5.99, 9.527, 10.849], [6.2, 8.429, 22.451], [4.449, 3.218, 20.479], [7.952, 8.473, 20.497], [3.303, 6.889, 15.342], [3.186, 8.19, 12.764], [6.196, 5.618, 22.496], [6.195, 0.372, 22.503], [5.14, 8.212, 16.498], [6.173, 2.63, 18.726], [2.664, 6.048, 16.97], [4.671, 8.759, 18.422], [6.175, 6.383, 16.646], [6.216, 9.935, 18.58], [4.448, 0.691, 20.682], [0.991, 3.416, 18.478], [9.643, 0.733, 17.26], [4.448, 9.725, 22.079], [0.948, 0.692, 20.683], [0.948, 4.472, 22.069], [8.059, 3.373, 18.308], [4.451, 8.471, 20.495], [4.014, 8.574, 14.57], [7.947, 4.471, 22.067], [5.653, 9.122, 13.523], [2.698, 0.375, 22.5], [8.182, 10.029, 16.704], [9.688, 9.849, 18.767], [4.109, 2.153, 16.771], [2.7, 7.061, 20.976], [9.695, 3.179, 22.442], [9.762, 2.065, 18.886], [0.838, 7.018, 16.938], [4.289, 3.363, 18.337], [0.898, 8.587, 18.319], [9.701, 8.431, 22.452], [7.927, 8.8, 18.359], [4.659, 5.048, 17.13], [2.572, 4.618, 18.578], [7.949, 5.946, 20.684], [9.698, 1.81, 20.971], [6.164, 7.25, 18.764], [9.7, 7.062, 20.977], [2.7, 5.62, 22.497], [2.988, 9.887, 18.218], [2.036, 4.336, 15.988], [9.664, 7.341, 18.784], [2.6, 2.036, 18.816], [2.7, 3.18, 22.434], [0.944, 3.219, 20.485], [9.699, 0.374, 22.504], [2.698, 1.808, 20.965], [7.948, 3.219, 20.482], [7.565, 5.022, 17.295], [9.698, 5.62, 22.497], [0.95, 5.944, 20.683], [9.881, 4.626, 18.383], [0.949, 8.47, 20.495], [9.482, 6.063, 16.978], [0.948, 9.726, 22.078], [6.199, 7.062, 20.975], [6.197, 3.177, 22.436], [2.583, 0.747, 16.862], [8.275, 2.186, 16.798], [0.824, 10.096, 16.864], [4.45, 5.944, 20.678], [2.698, 8.432, 22.449], [0.78, 2.274, 16.694], [6.426, 5.751, 10.335], [3.82, 3.539, 15.444], [8.116, 8.716, 15.362], [9.435, 7.894, 14.472], [7.962, 7.452, 16.778], [9.725, 2.518, 12.509], [9.618, 8.463, 9.775], [2.287, 1.899, 13.486], [3.961, 2.758, 13.861], [4.077, 0.724, 11.778], [6.296, 1.003, 16.783]]}, "structure_after_r2SCAN": {"cell_angstrom": [10.5, 10.5, 28.0], "elements": "Si O O O O O Si Si Si O O Si O O O O Si O Si O O Si Si O O O Si O O Si O O Si Si O Si O Si O O Si Si Si O O O O O Si O O O O O O O O O Si O O O Si O Si O Si O O O Si O Hf Hf Hf O O O O O O O O O O O O Hf Hf Hf O O Hf Hf Hf O Hf Hf O Hf Hf O O O O O Hf O O O Hf Hf O Hf O O O Hf O Hf O O O O O O O O Hf O O O O O O Hf Hf Hf O Hf O O O O O Li Li Li O O Na Li Li O Li Na", "tags": "111000101110100101011000000101000111100011001001010100101011011010010101222211222112211111121122212121211122111121112212211112222212212122211122111111111111", "positions_angstrom": [[9.351, 5.588, 11.673], [9.0, 5.586, 10.1], [0.676, 2.72, 13.805], [1.648, 9.165, 5.874], [3.771, 7.743, 5.496], [7.476, 1.032, 6.137], [0.557, 3.636, 15.08], [8.667, 5.42, 8.55], [6.552, 5.766, 12.931], [2.218, 0.525, 12.014], [5.032, 2.363, 11.433], [5.131, 8.196, 6.283], [0.025, 9.543, 12.761], [7.151, 5.95, 8.43], [3.136, 3.356, 7.44], [6.386, 7.027, 11.845], [9.757, 3.975, 6.528], [8.077, 5.191, 12.615], [4.71, 3.02, 7.412], [0.112, 4.516, 11.744], [1.714, 4.348, 9.588], [0.182, 9.459, 6.49], [2.316, 7.725, 6.193], [6.136, 0.165, 8.16], [9.752, 8.157, 6.153], [8.655, 4.036, 7.717], [6.038, 0.501, 6.6], [1.417, 8.795, 10.685], [9.465, 2.635, 5.723], [1.656, 4.732, 11.16], [4.958, 1.707, 6.474], [1.26, 6.576, 5.773], [10.224, 6.617, 6.338], [2.521, 7.743, 11.275], [3.137, 10.34, 15.068], [6.143, 2.64, 10.21], [6.353, 6.289, 14.424], [5.891, 5.716, 7.442], [1.317, 1.88, 8.741], [0.708, 3.971, 7.245], [6.993, 10.294, 9.537], [4.331, 3.456, 12.441], [0.189, 0.71, 8.9], [9.818, 6.382, 7.909], [8.018, 8.937, 12.681], [0.458, 9.828, 8.066], [9.933, 0.17, 5.774], [6.939, 3.97, 10.383], [9.016, 1.282, 6.491], [9.871, 4.737, 15.164], [6.062, 6.858, 6.268], [0.026, 0.444, 10.489], [9.345, 1.273, 8.111], [4.539, 5.926, 8.333], [3.71, 7.622, 10.167], [2.402, 7.455, 7.803], [9.792, 7.114, 11.967], [9.585, 5.311, 5.6], [1.005, 10.121, 11.577], [2.874, 3.944, 11.828], [4.741, 8.423, 7.854], [7.092, 1.309, 10.197], [9.496, 8.296, 13.062], [5.104, 2.772, 8.956], [6.508, 8.679, 12.1], [5.697, 9.625, 5.777], [1.774, 3.389, 8.31], [1.851, 6.296, 11.319], [5.662, 4.224, 6.842], [5.343, 4.739, 12.575], [3.788, 7.325, 8.61], [8.287, 9.438, 9.302], [4.276, 4.611, 21.708], [7.776, 9.864, 21.726], [6.026, 1.947, 20.611], [7.776, 0.832, 20.334], [2.605, 7.495, 18.361], [6.11, 9.49, 10.744], [6.028, 8.569, 22.095], [4.277, 3.358, 20.123], [7.78, 8.613, 20.141], [3.396, 6.932, 15.205], [3.038, 8.228, 12.684], [6.024, 5.758, 22.141], [6.023, 0.512, 22.147], [5.102, 8.472, 16.204], [6.037, 2.777, 18.371], [2.494, 6.13, 16.732], [4.52, 8.956, 18.104], [5.958, 6.51, 16.404], [6.068, 10.105, 18.296], [4.276, 0.831, 20.326], [0.801, 3.567, 18.124], [9.47, 0.882, 16.912], [4.275, 9.865, 21.723], [0.776, 0.832, 20.327], [0.776, 4.612, 21.714], [7.922, 3.561, 17.916], [4.278, 8.611, 20.14], [3.941, 8.681, 14.419], [7.774, 4.611, 21.712], [5.55, 9.169, 13.304], [2.526, 0.515, 22.144], [8.024, 10.176, 16.326], [9.51, 10.023, 18.427], [3.95, 2.231, 16.462], [2.528, 7.201, 20.62], [9.522, 3.319, 22.087], [9.588, 2.234, 18.532], [0.734, 7.158, 16.592], [4.137, 3.441, 18.012], [0.726, 8.721, 17.97], [9.529, 8.571, 22.097], [7.775, 8.957, 18.006], [4.518, 5.102, 16.868], [2.417, 4.725, 18.285], [7.776, 6.086, 20.328], [9.525, 1.95, 20.615], [5.94, 7.38, 18.437], [9.527, 7.202, 20.622], [2.528, 5.76, 22.141], [2.782, 10.003, 17.916], [1.872, 4.448, 15.667], [9.493, 7.508, 18.377], [2.408, 2.14, 18.469], [2.527, 3.32, 22.079], [0.771, 3.359, 20.129], [9.527, 0.514, 22.148], [2.526, 1.948, 20.61], [7.775, 3.359, 20.126], [7.426, 5.19, 16.89], [9.526, 5.76, 22.141], [0.778, 6.084, 20.327], [9.778, 4.795, 17.833], [0.776, 8.61, 20.14], [9.333, 6.306, 16.377], [0.776, 9.866, 21.722], [6.027, 7.202, 20.62], [6.025, 3.317, 22.08], [2.392, 0.881, 16.574], [8.129, 2.362, 16.426], [0.64, 10.226, 16.514], [4.277, 6.084, 20.323], [2.526, 8.572, 22.094], [0.59, 2.405, 16.352], [6.369, 5.685, 10.254], [3.683, 3.67, 15.202], [7.834, 8.822, 15.022], [9.421, 7.717, 14.54], [7.723, 7.616, 16.464], [9.639, 2.348, 12.197], [9.787, 8.47, 9.46], [2.237, 1.879, 13.292], [3.955, 2.674, 13.746], [4.112, 0.601, 11.84], [6.131, 1.158, 16.372]]}, "run_times": ["melt and quench of 2 cells with the learned potential PET-MAD, 64 runs (156 atoms): 2,222 to 4,991 s each on 4 vCPUs (AMD EPYC, Intel Xeon).", "r²SCAN relaxation, 127 runs (156 atoms): 95 to 758 s each on 16 vCPUs (AMD EPYC, Intel Xeon).", "HSE06 single point, 4 runs (156 atoms): 324 to 595 s each on 16 vCPUs (AMD EPYC, Intel Xeon)."]}